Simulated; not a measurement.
{"formula": "K5AuP2", "space_group": "P6_3/mmc", "property": "dielectric response", "method": {"name": "r²SCAN perturbation theory for the field, and r²SCAN+rVV10 finite displacements for the vibrations, at 0 K", "program": "dft", "known_error": "In our tests against measurements, in r²SCAN, electronic permittivities over 5, in transition metals' compounds, were typically 16% too high (12 crystals), and static ones under 20 in those compounds were 13% off (10, mostly measured at room temperature)."}, "notes": ["In our tests on crystals that have gaps under 1.5 eV and no Pb or Bi, the electronic permittivity was up to 40% off.", "The indices and the reflectance, at normal incidence, hold well below the gap and above the vibrations, and the polarisability is by Clausius and Mossotti's relation. A single permittivity is a mean over directions, and the single index and the reflectance follow from the mean electronic permittivity. The principal indices are listed lowest first, and the birefringence is their spread.", "Tensors have x along a and y in the plane of a and b, and a Born tensor is that of the atom at its site's listed position, with a row for each direction of the field. An element's sites are numbered in the structure's order.", "The listed frequencies are harmonic, at Γ and transverse, with each degenerate set given once, and a negative one is imaginary. Stability away from Γ wasn't calculated.", "The values leave out spin–orbit coupling."], "caution": "Some of these results are doubtful; see the notes after them.", "structure": {"cell": {"a": 5.597, "c": 18.645}, "sites": [["K", "2c", "1/3", "2/3", 0.25], ["K", "4e", 0, 0, 0.1466], ["K", "4f", "1/3", "2/3", 0.049], ["Au", "2d", "1/3", "2/3", 0.75], ["P", "4f", "1/3", "2/3", 0.6221]], "relaxed_in": "r²SCAN+rVV10", "starting_structure": "a measured one from the Crystallography Open Database"}, "values": {"static_permittivity": 11.5, "electronic_permittivity": 5.24, "ionic_permittivity": 6.23, "refractive_index": 2.29, "principal_refractive_indices": [2.092, 2.092, 2.64], "birefringence": 0.548, "reflectance_below_the_gap": 0.154, "electronic_polarisability_Å3_per_formula_unit": 35.4, "static_permittivity_tensor": [[7.45, 0, 0], [0, 7.45, 0], [0, 0, 19.5]], "electronic_permittivity_tensor": [[4.38, 0, 0], [0, 4.38, 0], [0, 0, 6.97]], "born_charges_e": [{"site": "K1", "mean": 0.95, "tensor": [[1.15, 0, 0], [0, 1.15, 0], [0, 0, 0.54]]}, {"site": "K2", "mean": 0.94, "tensor": [[0.98, 0, 0], [0, 0.98, 0], [0, 0, 0.87]]}, {"site": "K3", "mean": 1.04, "tensor": [[0.84, 0, 0], [0, 0.84, 0], [0, 0, 1.42]]}, {"site": "Au", "mean": -0.3, "tensor": [[-1.34, 0, 0], [0, -1.34, 0], [0, 0, 1.79]]}, {"site": "P", "mean": -2.3, "tensor": [[-1.73, 0, 0], [0, -1.73, 0], [0, 0, -3.46]]}], "infrared_active_frequencies_cm-1": [44, 56, 70, 105, 128, 135, 183, 287], "permittivity_that_each_adds": [3.14, 0.35, 0.24, 0.04, 0.89, 0.2, 0.77, 0.61], "other_optical_frequencies_cm-1": [-8, 24, 42, 46, 58, 74, 82, 94, 95, 103, 113, 113, 125, 126, 128, 131, 169, 170, 183, 319, 321, 326], "highest_polar_longitudinal_frequency_cm-1": 324}, "ground_state": {"method": "r²SCAN+rVV10", "program": "dft", "energy_above_hull_meV_per_atom": 0, "magnetic_order": "none"}, "notes_on_the_results": {"notes": ["The least direct gap is only 0.91 eV in r²SCAN+rVV10, whose gaps are usually too narrow, so the electronic permittivity and the figures that grow with it may be too large. In our tests r²SCAN's ε∞ was 7% above measurement in GaAs, but 29% in Cu₂O, whose band edge has d states.", "Of the 6.23 that the ions add to the mean permittivity, 3.14 comes from the vibration at 44 cm⁻¹ (kinetic energy 67% K and 28% Au), 0.89 from that at 128 cm⁻¹ (83% K) and 0.77 from that at 183 cm⁻¹ (59% P and 40% K).", "The lowest optical vibration's kinetic energy is 69% K and 31% P, and the highest one's 97% P.", "The lowest frequency is too near zero to tell whether the crystal would distort, since for such a vibration a real one under 21 cm⁻¹ can't be told from an imaginary one.", "By site, the lowest vibration's kinetic energy is 38% K3, 31% K2 and 31% P.", "The structure's symmetry forbids piezoelectricity.", "The remaining notes are on the crystal's structure and ground state.", "At its size, the gap in r²SCAN+rVV10 is typically 20 to 40% too narrow, by our tests, and can be under half the real one."]}, "run_times": {"this_property": ["r²SCAN+rVV10 finite-difference Γ-point phonons with their ground state, 2 runs (16 atoms): 76 s (72 k-points) and 5.8 min (243 k-points) on 16 vCPUs (Intel Xeon).", "r²SCAN DFPT permittivity and Born charges with their ground state (16 atoms, 72 k-points, further k-points of its own for the field's response): 51 s on 16 vCPUs (AMD EPYC).", "Together these used 2.1 vCPU-hours."]}}